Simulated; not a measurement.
{"material": "amorphous SiO₂/largely crystalline HfO₂ with an oxide layer of 75% W and 25% Yb", "family": "dipole layers between amorphous silica and largely crystalline hafnia", "design": {"dopant": "W", "codopant": "Yb", "share": 25}, "added_cations_1e14_per_cm2": {"W": 5.44, "Yb": 1.81}, "method": "Learned potentials made this structure. NEP89 quenched the two films, and PET-MAD relaxed them, and then, with every mass set to 25 u, melted the middle of the stack at 5000 K, held it at 3200 K for 4.5 ps, cooled it to 1400 K in 9 ps and then to 100 K, and relaxed it. r²SCAN in VASP at 420 eV (PAW, Γ point, dipole correction) then relaxed it for up to 12 steps, towards 0.12 eV/Å. Atoms tagged 0 stayed where the potentials put them, and those tagged 2 moved as one body. A threshold shift is the vacuum step of a blank, which is the same stack with a layer of HfO₂, less this stack's. The learned potential is poor for open 4f shells, so it melted Lu in place of Yb, and only the DFT relaxation tells the two apart. There Yb is trivalent, with its 4f electrons held in the core, so their levels are left out of the gap. Our DFT code has no PAW file of Eu, Gd or Yb with 4f in the core, so VASP calculated these cells. The undoped ones are our DFT code's.", "check_against_measurements": "This method missed its check: for six elements, differences between mean shifts were 0.32 V off, where 0.25 was allowed and predicting no change gives 0.44. That supports a large change's direction, and not its size. The other quantities are unchecked. No measured shift was compared for W. No measured shift was compared for Yb.", "limits": "There is no silicon channel, gate metal or fixed charge, and the layer was put at the interface by hand. The potentials have no explicit long-range electrostatics. PET-MAD's energies favour large dipoles more than r²SCAN's do, so it probably exaggerates differences between layers. The slab's free faces can set its gap. The melt's height is fixed by an assumed volume for each oxide, which the added thickness mostly repeats.", "note": "This is one small glass. Its step scatters from glass to glass by 0.6 to 1.2 V, depending on the layer, so only the mean of many is a prediction. A state's shares are of its weight inside VASP's PAW spheres, and another division would give other shares.", "zero_of_the_shifts": "The blank only adds HfO₂ to HfO₂, which should shift nothing, yet its vacuum step lies 0.26 ± 0.05 V from that of the stack with no layer, for an unknown cause. So the zero of these shifts is unsure by about that much, and those from the blank were mostly more negative than the measured ones. This layer's mean shift is negative from the blank and positive from the stack with no layer, so the calculation doesn't show which way it moves a threshold.", "threshold_shift_of_all_cells_V": {"mean": -0.183, "standard_error": 0.09, "cells": 126, "mean_from_the_stack_with_no_layer": 0.083}, "r2SCAN": {"vacuum_step_hafnia_less_silica_eV": -2.239, "slab_gap_eV": 2.771, "highest_filled_state_shares": {"Si": 0.01, "O": 0.99, "Hf": 0.0, "Yb": 0.0, "W": 0.0}, "lowest_empty_state_shares": {"Si": 0.0, "O": 0.21, "Hf": 0.08, "Yb": 0.01, "W": 0.71}, "threshold_shift_V": 1.079, "largest_force_left_eV_per_angstrom": 0.129, "dopants": {"W": {"effective_coordination_number": 4.49, "oxygen_bond_angstrom": 1.841, "share_of_its_oxygens_on_Si": 0.26, "share_of_its_oxygens_on_Hf": 0.41}, "Yb": {"effective_coordination_number": 5.45, "oxygen_bond_angstrom": 2.234, "share_of_its_oxygens_on_Si": 0.27, "share_of_its_oxygens_on_Hf": 0.27}}, "Si_O_Si_bridges": 44, "oxygens_on_one_Si": 8, "O_O_bonds": 0}, "structure_from_the_learned_potentials": {"cell_angstrom": [10.5, 10.5, 31.0], "elements": "Si Si O O Si O Si O Si Si O O O O O O Si O O Si O O Si O O O O O Si O O O O Si O O Si Si O O Si O Si Si O O Si Si O O O O O O Si O O O O O O O Si O O Si O Si Si O O Si O O O O O O Hf O Hf O O O Hf O O O O O O O Hf O O Hf O O O Hf O Hf Hf Hf Hf O Hf O Hf Hf O Hf O O O O O Hf O O Hf Hf O O Hf Hf O O O O O O O O O Hf Hf O O O Hf O Hf Hf O Yb O O O O O O W W O Yb O O W O W O O W O O O O O O O O W", "tags": "01010000111000011101111001001111111001100001110001010110001110011110111022211112211121111122122211112122122121122121211221212111121112221121111211111111111111111111111111111", "positions_angstrom": [[4.026, 0.804, 6.368], [7.786, 3.612, 12.211], [7.85, 9.579, 5.522], [7.602, 6.889, 10.158], [6.425, 9.243, 6.28], [7.815, 1.216, 8.736], [9.622, 6.257, 6.197], [5.628, 2.714, 9.015], [4.681, 8.449, 10.536], [2.582, 2.661, 10.958], [9.403, 3.364, 12.273], [0.784, 2.546, 5.677], [5.471, 4.987, 5.728], [0.204, 5.222, 5.497], [9.85, 6.064, 7.816], [5.281, 7.782, 9.177], [6.894, 2.064, 9.814], [1.916, 9.503, 9.296], [6.724, 6.075, 7.789], [6.309, 6.514, 9.263], [10.455, 4.632, 10.107], [3.529, 3.783, 10.329], [0.111, 4.255, 11.7], [9.876, 7.841, 5.85], [8.093, 5.905, 5.688], [4.22, 10.005, 10.734], [2.8, 4.302, 5.616], [1.184, 4.244, 7.69], [7.576, 8.21, 11.126], [6.446, 1.007, 10.962], [1.391, 6.637, 9.181], [1.993, 1.754, 9.749], [9.907, 9.304, 19.469], [4.731, 4.042, 9.298], [5.555, 5.258, 9.942], [3.598, 0.368, 7.901], [8.024, 10.09, 8.645], [1.84, 8.0, 10.009], [7.671, 10.499, 13.155], [4.524, 2.376, 6.212], [1.084, 0.961, 5.98], [5.212, 10.276, 5.896], [9.383, 9.387, 6.092], [0.627, 5.556, 14.323], [8.357, 8.016, 12.526], [3.398, 1.714, 11.938], [1.238, 4.073, 6.078], [2.177, 0.593, 8.69], [4.113, 4.438, 7.869], [2.494, 9.834, 12.713], [6.049, 7.687, 5.881], [3.29, 7.634, 10.707], [2.629, 0.649, 5.5], [8.1, 9.425, 10.136], [6.508, 0.963, 12.587], [6.734, 9.429, 7.882], [9.28, 9.691, 7.697], [1.032, 0.646, 7.568], [7.54, 3.323, 10.602], [1.443, 3.361, 11.818], [0.867, 8.215, 11.299], [10.432, 10.447, 5.399], [4.257, 4.004, 6.312], [6.927, 2.468, 13.032], [5.097, 0.321, 13.114], [0.962, 9.271, 12.522], [0.315, 8.633, 13.904], [0.467, 5.274, 8.71], [3.776, 0.171, 12.159], [5.966, 8.341, 11.55], [10.262, 10.373, 12.391], [6.55, 6.152, 6.195], [5.54, 9.793, 24.789], [8.005, 8.374, 23.447], [2.99, 9.916, 24.903], [9.534, 0.526, 15.108], [9.759, 5.861, 15.202], [0.2, 1.463, 22.797], [1.6, 6.119, 19.345], [0.013, 9.944, 24.946], [9.841, 1.37, 24.593], [4.124, 2.766, 16.232], [0.127, 7.969, 22.838], [3.167, 4.724, 19.179], [9.608, 4.707, 24.46], [3.562, 9.809, 20.412], [3.825, 1.819, 19.007], [1.018, 1.233, 19.727], [5.72, 3.249, 20.882], [8.808, 2.932, 21.128], [3.101, 6.574, 24.83], [8.029, 4.522, 23.276], [5.165, 8.448, 20.566], [0.605, 3.033, 24.739], [8.474, 6.399, 24.92], [6.761, 9.978, 23.22], [8.616, 10.204, 21.646], [3.539, 4.468, 14.584], [5.35, 5.144, 22.771], [8.839, 1.447, 16.821], [5.569, 1.317, 22.984], [1.63, 9.696, 19.596], [4.244, 8.256, 24.341], [1.934, 3.029, 23.214], [5.339, 1.895, 17.491], [2.757, 8.283, 22.927], [1.646, 9.979, 23.296], [0.856, 9.837, 21.453], [4.296, 1.07, 24.593], [9.74, 1.073, 20.744], [4.14, 5.849, 16.78], [9.666, 8.049, 24.498], [0.414, 6.459, 24.802], [5.483, 8.057, 22.616], [2.835, 4.821, 22.986], [6.806, 7.833, 17.407], [5.822, 1.76, 25.601], [4.11, 4.887, 21.065], [7.033, 1.749, 16.449], [8.692, 2.979, 25.302], [6.97, 6.348, 23.403], [9.518, 4.933, 20.988], [8.08, 0.889, 23.872], [8.542, 4.79, 19.006], [4.364, 4.957, 24.495], [2.116, 2.902, 19.262], [4.837, 10.415, 16.903], [5.939, 10.15, 21.308], [0.252, 4.802, 22.753], [3.52, 3.034, 24.664], [8.868, 1.686, 18.906], [4.672, 8.229, 18.531], [3.061, 2.947, 21.244], [5.593, 6.786, 24.777], [2.774, 1.165, 23.072], [1.728, 6.483, 23.232], [7.333, 3.007, 19.596], [5.326, 6.306, 20.179], [6.052, 4.312, 25.281], [8.284, 6.507, 21.688], [4.816, 1.386, 20.786], [5.29, 6.66, 14.317], [9.268, 8.318, 21.179], [6.882, 2.827, 24.362], [2.587, 6.344, 21.156], [7.656, 6.582, 14.198], [2.279, 10.254, 17.682], [0.696, 4.19, 20.072], [2.166, 1.526, 14.769], [2.095, 7.939, 18.67], [9.325, 7.201, 17.778], [0.521, 5.426, 17.651], [3.664, 9.142, 17.313], [2.413, 2.986, 15.588], [1.948, 6.506, 14.572], [5.846, 5.896, 18.04], [3.463, 8.179, 15.847], [7.437, 8.362, 19.917], [9.279, 5.2, 17.113], [1.662, 2.791, 17.24], [3.766, 6.18, 15.073], [8.478, 10.022, 17.325], [6.101, 3.751, 18.173], [9.174, 9.698, 13.919], [10.448, 6.711, 20.394], [7.581, 5.626, 16.477], [8.42, 8.494, 15.004], [1.055, 4.07, 14.851], [0.286, 5.517, 12.732], [7.478, 5.034, 12.849], [9.361, 3.46, 16.715], [6.258, 1.294, 19.315], [8.216, 8.514, 18.203]]}, "structure_after_r2SCAN": {"cell_angstrom": [10.5, 10.5, 31.0], "elements": "Si Si O O Si O Si O Si Si O O O O O O Si O O Si O O Si O O O O O Si O O O O Si O O Si Si O O Si O Si Si O O Si Si O O O O O O Si O O O O O O O Si O O Si O Si Si O O Si O O O O O O Hf O Hf O O O Hf O O O O O O O Hf O O Hf O O O Hf O Hf Hf Hf Hf O Hf O Hf Hf O Hf O O O O O Hf O O Hf Hf O O Hf Hf O O O O O O O O O Hf Hf O O O Hf O Hf Hf O Yb O O O O O O W W O Yb O O W O W O O W O O O O O O O O W", "tags": "01010000111000011101111001001111111001100001110001010110001110011110111022211112211121111122122211112122122121122121211221212111121112221121111211111111111111111111111111111", "positions_angstrom": [[4.026, 0.804, 6.368], [7.811, 3.611, 12.181], [7.85, 9.579, 5.522], [7.631, 6.882, 10.145], [6.425, 9.243, 6.28], [7.815, 1.216, 8.736], [9.622, 6.257, 6.197], [5.628, 2.714, 9.015], [4.716, 8.447, 10.52], [2.606, 2.65, 10.946], [9.422, 3.339, 12.275], [0.784, 2.546, 5.677], [5.471, 4.987, 5.728], [0.204, 5.222, 5.497], [9.85, 6.064, 7.816], [5.317, 7.783, 9.168], [6.9, 2.068, 9.799], [1.939, 9.493, 9.292], [6.724, 6.075, 7.789], [6.327, 6.502, 9.262], [10.439, 4.574, 10.063], [3.533, 3.791, 10.329], [0.118, 4.207, 11.64], [9.876, 7.841, 5.85], [8.093, 5.905, 5.688], [4.265, 10.001, 10.719], [2.8, 4.302, 5.616], [1.184, 4.244, 7.69], [7.601, 8.211, 11.091], [6.446, 1.02, 10.954], [1.412, 6.611, 9.173], [2.002, 1.748, 9.749], [10.092, 9.239, 19.109], [4.734, 4.046, 9.294], [5.564, 5.256, 9.946], [3.598, 0.368, 7.901], [8.024, 10.09, 8.645], [1.876, 7.979, 9.976], [7.712, 10.524, 13.119], [4.524, 2.376, 6.212], [1.084, 0.961, 5.98], [5.212, 10.276, 5.896], [9.383, 9.387, 6.092], [0.72, 5.594, 14.125], [8.414, 8.04, 12.481], [3.447, 1.707, 11.91], [1.238, 4.073, 6.078], [2.177, 0.593, 8.69], [4.113, 4.438, 7.869], [2.559, 9.804, 12.693], [6.049, 7.687, 5.881], [3.33, 7.623, 10.677], [2.629, 0.649, 5.5], [8.118, 9.435, 10.134], [6.531, 0.981, 12.576], [6.734, 9.429, 7.882], [9.28, 9.691, 7.697], [1.032, 0.646, 7.568], [7.57, 3.32, 10.578], [1.448, 3.322, 11.8], [0.919, 8.172, 11.274], [10.432, 10.447, 5.399], [4.257, 4.004, 6.312], [6.932, 2.494, 13.012], [5.133, 0.325, 13.118], [1.041, 9.236, 12.477], [0.375, 8.588, 13.839], [0.467, 5.274, 8.71], [3.826, 0.166, 12.144], [6.002, 8.336, 11.542], [10.344, 10.344, 12.312], [6.55, 6.152, 6.195], [5.727, 9.75, 24.411], [8.193, 8.331, 23.068], [3.177, 9.874, 24.524], [9.682, 0.496, 14.967], [9.86, 5.885, 15.012], [0.372, 1.435, 22.43], [1.784, 6.08, 19.028], [0.2, 9.901, 24.567], [10.029, 1.327, 24.214], [4.264, 2.649, 15.846], [0.306, 7.933, 22.464], [3.33, 4.675, 18.868], [9.796, 4.664, 24.081], [3.691, 9.75, 19.966], [3.959, 1.79, 18.684], [1.126, 1.215, 19.385], [5.821, 3.188, 20.572], [8.94, 2.905, 20.833], [3.288, 6.531, 24.452], [8.217, 4.479, 22.897], [5.223, 8.353, 20.246], [0.792, 2.99, 24.36], [8.662, 6.357, 24.542], [6.948, 9.935, 22.841], [8.768, 10.153, 21.259], [3.66, 4.438, 14.229], [5.544, 5.079, 22.418], [8.944, 1.455, 16.567], [5.757, 1.275, 22.605], [1.66, 9.668, 19.201], [4.432, 8.213, 23.962], [2.122, 2.986, 22.835], [5.456, 1.855, 17.169], [2.945, 8.24, 22.548], [1.833, 9.937, 22.918], [1.038, 9.816, 21.104], [4.484, 1.027, 24.215], [9.871, 1.075, 20.419], [4.177, 5.738, 16.495], [9.854, 8.006, 24.119], [0.602, 6.417, 24.423], [5.666, 7.977, 22.266], [3.022, 4.778, 22.607], [6.826, 7.79, 16.973], [6.01, 1.717, 25.222], [4.293, 4.806, 20.728], [7.146, 1.748, 16.162], [8.879, 2.937, 24.923], [7.158, 6.305, 23.024], [9.689, 4.886, 20.653], [8.268, 0.847, 23.493], [8.696, 4.732, 18.738], [4.551, 4.914, 24.116], [2.259, 2.858, 18.947], [4.994, 10.325, 16.796], [6.027, 10.05, 20.964], [0.441, 4.768, 22.396], [3.708, 2.991, 24.285], [8.984, 1.705, 18.63], [4.781, 8.002, 18.257], [3.183, 2.897, 20.907], [5.78, 6.743, 24.398], [2.962, 1.122, 22.693], [1.915, 6.441, 22.853], [7.431, 2.982, 19.306], [5.514, 6.204, 19.891], [6.24, 4.27, 24.902], [8.46, 6.47, 21.321], [4.95, 1.294, 20.426], [5.416, 6.657, 14.093], [9.428, 8.263, 20.788], [7.069, 2.784, 23.983], [2.806, 6.339, 20.804], [7.724, 6.591, 14.112], [2.363, 10.205, 17.33], [0.869, 4.169, 19.758], [2.15, 1.515, 14.463], [2.246, 7.908, 18.321], [9.411, 7.155, 17.464], [0.66, 5.399, 17.396], [3.766, 9.051, 17.091], [2.531, 2.964, 15.272], [2.046, 6.534, 14.343], [5.895, 5.853, 17.742], [3.63, 8.157, 15.571], [7.557, 8.291, 19.538], [9.404, 5.171, 16.866], [1.829, 2.79, 16.957], [3.864, 6.14, 14.786], [8.464, 10.089, 17.157], [6.192, 3.708, 17.9], [9.233, 9.66, 13.799], [10.643, 6.67, 20.077], [7.659, 5.531, 16.256], [8.524, 8.492, 14.982], [1.166, 4.112, 14.643], [0.316, 5.541, 12.564], [7.526, 5.055, 12.779], [9.501, 3.433, 16.415], [6.401, 1.259, 19.018], [8.23, 8.457, 17.797]]}, "run_times": ["melt and quench of 2 cells with the learned potential PET-MAD, 64 runs (173 atoms): 2,274 to 6,916 s each on 4 vCPUs (AMD EPYC, Intel Xeon).", "r²SCAN relaxation in VASP, 128 runs (173 atoms): 1,358 to 14,206 s each on 16 vCPUs (AMD EPYC, Intel Xeon).", "HSE06 single point in VASP, 4 runs (173 atoms): 2,264 to 3,886 s each on 16 vCPUs (AMD EPYC, Intel Xeon)."]}